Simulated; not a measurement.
{"material": "amorphous SiO₂/largely crystalline HfO₂ with an oxide layer of 75% W and 25% Mo", "family": "dipole layers between amorphous silica and largely crystalline hafnia", "design": {"dopant": "W", "codopant": "Mo", "share": 25}, "added_cations_1e14_per_cm2": {"Mo": 1.81, "W": 5.44}, "method": "Learned potentials made this structure. NEP89 quenched the two films, and PET-MAD relaxed them, and then, with every mass set to 25 u, melted the middle of the stack at 5000 K, held it at 3200 K for 4.5 ps, cooled it to 1400 K in 9 ps and then to 100 K, and relaxed it. r²SCAN at 500 eV (PAW, Γ point, dipole correction) then relaxed it for up to 12 steps, towards 0.12 eV/Å. Atoms tagged 0 stayed where the potentials put them, and those tagged 2 moved as one body. The undoped stacks' and crystalline oxides' values were calculated beforehand in the DFT code, with the same PAW files. A threshold shift is the vacuum step of a blank, which is the same stack with a layer of HfO₂, less this stack's.", "check_against_measurements": "This method missed its check: for six elements, differences between mean shifts were 0.32 V off, where 0.25 was allowed and predicting no change gives 0.44. That supports a large change's direction, and not its size. The other quantities are unchecked. No measured shift was compared for Mo. No measured shift was compared for W.", "limits": "There is no silicon channel, gate metal or fixed charge, and the layer was put at the interface by hand. The potentials have no explicit long-range electrostatics. PET-MAD's energies favour large dipoles more than r²SCAN's do, so it probably exaggerates differences between layers. The slab's free faces can set its gap. The melt's height is fixed by an assumed volume for each oxide, which the added thickness mostly repeats.", "note": "This is one small glass. Its step scatters from glass to glass by 0.6 to 1.2 V, depending on the layer, so only the mean of many is a prediction. A state's shares are as the DFT code divides it among the atoms, and another division would give other shares.", "zero_of_the_shifts": "The blank only adds HfO₂ to HfO₂, which should shift nothing, yet its vacuum step lies 0.26 ± 0.05 V from that of the stack with no layer, for an unknown cause. So the zero of these shifts is unsure by about that much, and those from the blank were mostly more negative than the measured ones. This layer's mean shift is negative from the blank and positive from the stack with no layer, so the calculation doesn't show which way it moves a threshold.", "threshold_shift_of_all_cells_V": {"mean": -0.197, "standard_error": 0.074, "cells": 125, "mean_from_the_stack_with_no_layer": 0.069}, "r2SCAN": {"vacuum_step_hafnia_less_silica_eV": -0.726, "slab_gap_eV": 2.415, "highest_filled_state_shares": {"O": 0.95, "Si": 0.0, "Hf": 0.05, "W": 0.0, "Mo": 0.0}, "lowest_empty_state_shares": {"O": 0.37, "Si": 0.0, "Hf": 0.01, "W": 0.28, "Mo": 0.33}, "threshold_shift_V": -1.065, "largest_force_left_eV_per_angstrom": 0.114, "dopants": {"Mo": {"effective_coordination_number": 3.59, "oxygen_bond_angstrom": 1.771, "share_of_its_oxygens_on_Si": 0.0, "share_of_its_oxygens_on_Hf": 0.25}, "W": {"effective_coordination_number": 4.2, "oxygen_bond_angstrom": 1.818, "share_of_its_oxygens_on_Si": 0.17, "share_of_its_oxygens_on_Hf": 0.29}}, "Si_O_Si_bridges": 46, "oxygens_on_one_Si": 4, "O_O_bonds": 0}, "structure_from_the_learned_potentials": {"cell_angstrom": [10.5, 10.5, 31.0], "elements": "O O Si O Si O Si O O O O Si O Si O O Si O O O O O O Si O O O O Si O O O Si Si Si O O Si O O Si O Si O O Si Si O O Si O Si Si O Si Si O O O O O O O O O O O Si O O Si Si Hf O O Hf O Hf Hf O O O O O O Hf O Hf O O O O O Hf Hf O Hf Hf O O Hf Hf O O Hf Hf Hf O O Hf O Hf O O O O O O Hf Hf O O O Hf O Hf O O O O O O O O O O O O Hf O O O Hf Hf O W O W O O W O Mo O O W O O Mo W O O O O O O O O O O W O O O O O", "tags": "11100011000100101010111111001111011110100100110001010000101110011011010122222211221222221121222212211121121121211122221212121121112111112112112111111111111111111111111111111111", "positions_angstrom": [[7.002, 2.72, 10.426], [3.63, 6.269, 9.591], [0.58, 6.234, 10.976], [10.055, 2.446, 9.085], [4.059, 4.326, 6.134], [10.076, 6.903, 7.926], [3.282, 5.629, 12.709], [8.036, 1.429, 12.471], [9.13, 8.247, 6.048], [6.52, 6.773, 7.889], [8.006, 0.011, 5.98], [3.97, 7.821, 10.044], [5.602, 4.932, 6.069], [1.937, 6.441, 5.827], [1.164, 7.316, 9.881], [5.473, 0.71, 6.717], [6.458, 5.454, 11.99], [7.048, 4.171, 8.121], [7.303, 6.798, 12.375], [9.766, 10.467, 7.833], [8.953, 0.37, 10.265], [5.562, 7.993, 9.991], [3.437, 9.135, 9.194], [3.144, 0.256, 9.341], [4.751, 3.846, 9.707], [9.886, 7.007, 11.749], [3.003, 5.303, 5.289], [2.064, 6.485, 7.452], [8.99, 0.227, 11.868], [6.974, 4.047, 12.681], [2.064, 3.894, 9.521], [4.828, 5.584, 12.189], [3.913, 1.186, 6.561], [8.417, 7.713, 11.557], [6.38, 3.963, 9.591], [0.963, 7.733, 17.593], [1.907, 5.76, 11.823], [9.46, 9.825, 6.343], [6.747, 5.313, 10.406], [7.665, 1.368, 8.174], [1.809, 9.397, 6.084], [8.074, 7.83, 9.954], [6.841, 5.403, 7.066], [6.835, 9.361, 8.093], [8.467, 9.217, 12.201], [0.545, 3.45, 9.975], [6.793, 7.977, 8.948], [0.389, 10.054, 5.559], [3.007, 0.001, 5.851], [4.274, 0.945, 11.96], [3.948, 2.685, 5.842], [3.454, 4.682, 9.175], [1.074, 7.456, 8.287], [0.328, 6.162, 5.522], [9.141, 1.09, 8.849], [9.542, 6.713, 6.4], [2.724, 1.317, 12.38], [3.537, 4.511, 7.615], [4.308, 0.807, 10.343], [5.404, 1.985, 12.43], [10.388, 4.905, 10.304], [3.166, 1.264, 8.007], [1.465, 8.93, 7.647], [0.755, 2.63, 11.351], [3.473, 7.975, 11.579], [2.218, 7.992, 5.322], [0.075, 0.362, 12.301], [6.895, 2.523, 12.048], [8.254, 5.712, 6.286], [1.718, 0.448, 10.13], [6.946, 0.243, 7.223], [1.311, 1.127, 11.568], [9.838, 8.892, 25.274], [2.834, 2.395, 23.705], [8.083, 4.799, 25.701], [8.087, 0.985, 24.186], [9.833, 2.397, 23.702], [4.585, 0.985, 24.189], [4.771, 5.356, 20.205], [8.062, 1.271, 22.018], [2.835, 7.642, 23.689], [1.086, 10.037, 25.706], [9.814, 9.312, 20.028], [8.089, 10.041, 25.707], [9.837, 5.115, 23.886], [6.337, 8.894, 25.278], [6.335, 10.369, 23.896], [1.088, 6.23, 24.169], [6.352, 1.346, 20.072], [8.041, 3.802, 21.859], [4.583, 10.04, 25.711], [1.13, 9.022, 21.833], [9.841, 7.643, 23.686], [2.837, 3.648, 25.287], [6.336, 3.651, 25.282], [8.084, 2.355, 25.658], [2.782, 2.519, 21.601], [9.835, 3.649, 25.284], [9.838, 10.369, 23.89], [8.003, 10.253, 15.216], [4.759, 0.084, 20.288], [8.091, 5.23, 20.312], [4.588, 2.353, 25.662], [4.646, 6.505, 21.997], [6.362, 7.954, 21.531], [1.086, 0.984, 24.184], [9.797, 2.677, 21.619], [4.469, 9.009, 21.567], [1.086, 7.594, 25.645], [9.834, 7.939, 21.553], [1.087, 4.793, 25.702], [0.976, 5.205, 20.446], [2.205, 3.549, 19.69], [8.106, 9.061, 21.841], [6.336, 5.116, 23.881], [8.089, 7.6, 25.64], [6.332, 2.396, 23.702], [2.838, 5.113, 23.888], [2.814, 7.755, 21.574], [8.087, 6.234, 24.167], [2.451, 8.852, 19.753], [4.588, 4.797, 25.703], [8.121, 6.52, 21.954], [2.836, 8.891, 25.277], [1.044, 1.259, 22.079], [8.128, 0.029, 20.333], [1.082, 2.35, 25.659], [4.408, 3.781, 21.446], [9.863, 1.307, 20.149], [10.042, 5.759, 15.959], [6.338, 7.646, 23.688], [3.242, 6.774, 13.845], [2.858, 0.988, 20.283], [1.041, 6.51, 22.046], [1.328, 0.057, 18.31], [1.124, 3.778, 21.907], [4.59, 7.6, 25.64], [6.41, 4.099, 19.983], [6.32, 2.7, 21.55], [2.836, 10.368, 23.893], [9.946, 6.617, 19.977], [4.644, 1.299, 22.058], [4.587, 6.232, 24.167], [0.975, 0.013, 20.417], [4.314, 10.261, 18.28], [3.565, 8.613, 13.394], [1.69, 1.736, 14.982], [9.919, 6.327, 17.542], [3.08, 4.128, 13.391], [8.228, 0.22, 18.085], [2.495, 3.956, 17.915], [8.95, 7.951, 17.143], [0.989, 0.92, 16.675], [0.964, 5.195, 18.222], [6.347, 9.059, 16.931], [4.721, 9.901, 16.504], [9.794, 4.077, 20.141], [4.561, 8.787, 14.942], [8.132, 9.575, 16.757], [2.363, 8.757, 17.912], [4.597, 10.024, 12.658], [2.07, 9.33, 13.693], [8.524, 5.426, 18.181], [6.366, 6.605, 20.02], [2.029, 4.43, 16.02], [2.841, 6.211, 20.195], [2.78, 2.312, 17.382], [5.133, 0.894, 15.825], [0.259, 3.954, 13.898], [6.431, 9.349, 20.02], [1.761, 3.492, 14.515], [0.112, 2.277, 17.177], [4.052, 4.739, 18.193], [2.681, 9.923, 16.377], [3.756, 7.812, 17.473], [10.301, 10.278, 16.184]]}, "structure_after_r2SCAN": {"cell_angstrom": [10.5, 10.5, 31.0], "elements": "O O Si O Si O Si O O O O Si O Si O O Si O O O O O O Si O O O O Si O O O Si Si Si O O Si O O Si O Si O O Si Si O O Si O Si Si O Si Si O O O O O O O O O O O Si O O Si Si Hf O O Hf O Hf Hf O O O O O O Hf O Hf O O O O O Hf Hf O Hf Hf O O Hf Hf O O Hf Hf Hf O O Hf O Hf O O O O O O Hf Hf O O O Hf O Hf O O O O O O O O O O O O Hf O O O Hf Hf O W O W O O W O Mo O O W O O Mo W O O O O O O O O O O W O O O O O", "tags": "11100011000100101010111111001111011110100100110001010000101110011011010122222211221222221121222212211121121121211122221212121121112111112112112111111111111111111111111111111111", "positions_angstrom": [[6.988, 2.735, 10.43], [3.616, 6.287, 9.617], [0.573, 6.252, 11.0], [10.055, 2.446, 9.085], [4.059, 4.326, 6.134], [10.076, 6.903, 7.926], [3.264, 5.669, 12.781], [8.02, 1.44, 12.467], [9.13, 8.247, 6.048], [6.52, 6.773, 7.889], [8.006, 0.011, 5.98], [3.964, 7.841, 10.099], [5.602, 4.932, 6.069], [1.937, 6.441, 5.827], [1.158, 7.315, 9.885], [5.473, 0.71, 6.717], [6.434, 5.466, 12.006], [7.048, 4.171, 8.121], [7.277, 6.819, 12.374], [9.766, 10.467, 7.833], [8.944, 0.373, 10.262], [5.556, 8.004, 9.983], [3.409, 9.149, 9.241], [3.134, 0.274, 9.363], [4.741, 3.856, 9.699], [9.872, 7.027, 11.761], [3.003, 5.303, 5.289], [2.064, 6.485, 7.452], [8.979, 0.241, 11.866], [6.978, 4.064, 12.682], [2.055, 3.916, 9.524], [4.804, 5.567, 12.24], [3.913, 1.186, 6.561], [8.402, 7.726, 11.563], [6.367, 3.977, 9.592], [0.886, 7.909, 17.887], [1.889, 5.799, 11.884], [9.46, 9.825, 6.343], [6.709, 5.328, 10.416], [7.665, 1.368, 8.174], [1.809, 9.397, 6.084], [8.071, 7.832, 9.957], [6.841, 5.403, 7.066], [6.835, 9.361, 8.093], [8.452, 9.233, 12.203], [0.537, 3.466, 9.982], [6.793, 7.977, 8.948], [0.389, 10.054, 5.559], [3.007, 0.001, 5.851], [4.256, 0.972, 11.99], [3.948, 2.685, 5.842], [3.447, 4.704, 9.179], [1.074, 7.456, 8.287], [0.328, 6.162, 5.522], [9.141, 1.09, 8.849], [9.542, 6.713, 6.4], [2.708, 1.342, 12.409], [3.537, 4.511, 7.615], [4.293, 0.815, 10.375], [5.389, 2.021, 12.44], [10.387, 4.922, 10.32], [3.166, 1.264, 8.007], [1.465, 8.93, 7.647], [0.744, 2.666, 11.368], [3.515, 8.0, 11.646], [2.218, 7.992, 5.322], [0.059, 0.389, 12.298], [6.884, 2.542, 12.053], [8.254, 5.712, 6.286], [1.708, 0.5, 10.14], [6.946, 0.243, 7.223], [1.302, 1.164, 11.586], [9.767, 9.092, 25.577], [2.764, 2.595, 24.008], [8.012, 4.999, 26.003], [8.016, 1.185, 24.488], [9.762, 2.597, 24.005], [4.514, 1.185, 24.491], [4.701, 5.535, 20.514], [7.988, 1.463, 22.311], [2.764, 7.842, 23.991], [1.015, 10.237, 26.009], [9.745, 9.497, 20.327], [8.018, 10.241, 26.009], [9.766, 5.315, 24.189], [6.266, 9.094, 25.581], [6.264, 10.569, 24.199], [1.017, 6.43, 24.471], [6.276, 1.529, 20.36], [7.97, 3.991, 22.158], [4.512, 10.24, 26.014], [1.073, 9.214, 22.115], [9.77, 7.843, 23.989], [2.766, 3.848, 25.589], [6.265, 3.851, 25.584], [8.013, 2.555, 25.96], [2.713, 2.694, 21.905], [9.764, 3.849, 25.587], [9.767, 10.569, 24.193], [7.953, 10.414, 15.502], [4.691, 0.265, 20.558], [8.015, 5.409, 20.618], [4.517, 2.553, 25.965], [4.576, 6.694, 22.294], [6.287, 8.142, 21.832], [1.016, 1.184, 24.487], [9.73, 2.863, 21.92], [4.389, 9.197, 21.84], [1.015, 7.794, 25.947], [9.766, 8.123, 21.85], [1.016, 4.993, 26.005], [0.905, 5.39, 20.742], [2.12, 3.708, 19.972], [8.034, 9.253, 22.136], [6.265, 5.316, 24.183], [8.018, 7.8, 25.942], [6.261, 2.596, 24.004], [2.767, 5.313, 24.191], [2.742, 7.939, 21.874], [8.016, 6.434, 24.469], [2.393, 9.013, 20.023], [4.517, 4.997, 26.005], [8.058, 6.714, 22.247], [2.765, 9.091, 25.579], [0.977, 1.446, 22.366], [8.056, 0.208, 20.636], [1.011, 2.55, 25.962], [4.329, 3.963, 21.747], [9.795, 1.492, 20.443], [9.979, 5.899, 16.256], [6.267, 7.846, 23.99], [3.267, 6.832, 13.908], [2.791, 1.165, 20.566], [0.967, 6.7, 22.339], [1.26, 0.227, 18.58], [1.066, 3.97, 22.2], [4.519, 7.8, 25.942], [6.337, 4.284, 20.296], [6.247, 2.879, 21.849], [2.765, 10.568, 24.195], [9.889, 6.803, 20.26], [4.576, 1.478, 22.343], [4.516, 6.432, 24.47], [0.905, 0.2, 20.704], [4.251, 10.389, 18.521], [3.572, 8.676, 13.498], [1.708, 1.886, 15.234], [9.86, 6.482, 17.833], [3.023, 4.221, 13.57], [8.126, 0.358, 18.357], [2.432, 4.121, 18.211], [8.892, 8.112, 17.407], [0.947, 1.105, 16.94], [0.898, 5.371, 18.506], [6.258, 9.154, 17.15], [4.63, 10.0, 16.741], [9.725, 4.265, 20.447], [4.425, 8.937, 15.121], [8.046, 9.716, 17.032], [2.294, 8.931, 18.189], [4.593, 10.07, 12.733], [2.049, 9.358, 13.715], [8.459, 5.602, 18.476], [6.285, 6.79, 20.323], [2.036, 4.595, 16.272], [2.77, 6.389, 20.492], [2.734, 2.478, 17.676], [5.081, 0.987, 16.081], [0.233, 4.075, 14.172], [6.361, 9.53, 20.314], [1.75, 3.644, 14.776], [0.081, 2.479, 17.421], [3.991, 4.891, 18.498], [2.596, 10.074, 16.624], [3.656, 7.963, 17.693], [10.259, 10.48, 16.436]]}, "run_times": ["melt and quench of 2 cells with the learned potential PET-MAD, 64 runs (176 atoms): 2,081 to 5,469 s each on 4 vCPUs (AMD EPYC, Intel Xeon).", "r²SCAN relaxation, 127 runs (176 atoms): 154 to 815 s each on 16 vCPUs (AMD EPYC, Intel Xeon).", "HSE06 single point, 4 runs (176 atoms): 682 to 804 s each on 16 vCPUs (AMD EPYC, Intel Xeon)."]}